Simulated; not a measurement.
{"formula": "La4RhIn3", "space_group": "P4/mmm", "property": "Bader charges", "method": {"name": "r²SCAN, with Bader's analysis of the density", "program": "our DFT code", "known_error": "In our tests on over 100 crystals, our DFT code's and VASP's mean charges of an element differed by 0.01 e in the median, and by about 0.3 e at most, in perchlorates, where our DFT code's match a calculation with all the electrons."}, "notes": ["Sites are numbered by element in the order of the structure's list, and are given only where an element's atoms differ by 0.05 e or more.", "A Bader charge is not an oxidation state: in a salt it's usually smaller, and in an alloy it also counts how the atoms share the space.", "Our own script averages the atoms' charges, and gives any maximum of the density on a bond between two like atoms of a non-metal or metalloid to those atoms.", "Electrons between the atoms, as in an electride, count as an atom's unless the density has a maximum there."], "caution": "The crystal's structure or ground state is in some doubt; see the notes after the results.", "values": {"mean_charges_e": {"La": 1.19, "Rh": -1.54, "In": -1.08}, "charges_of_unlike_sites_e": {"La1": 1.27, "La2": 1.12}, "mean_basin_volumes_Å3": {"La": 24.8, "Rh": 26.5, "In": 34.7}}, "structure": {"cell": {"a": 3.624, "c": 17.473}, "sites": [["La", "2g", 0, 0, 0.0989], ["La", "2g", 0, 0, 0.3676], ["Rh", "1c", 0.5, 0.5, 0], ["In", "1d", 0.5, 0.5, 0.5], ["In", "2h", 0.5, 0.5, 0.237]], "relaxed_in": "r²SCAN", "starting_structure": "a calculated one from the Alexandria database"}, "ground_state": {"method": "r²SCAN", "program": "our DFT code", "energy_above_hull_meV_per_atom": 65, "magnetic_order": "ferromagnetic", "kind_of_order_is_decided_in_this_method": false}, "notes_on_the_results": {"notes": ["The remaining notes are on the crystal's structure and ground state.", "The magnetic order is undecided, since the lowest states are too close to rank with confidence. DFT often gives a metal weak moments that the real one lacks, so this one's may not be real."]}, "run_times": {"this_property": ["Our DFT code, r²SCAN single point with Bader charges (8 atoms, 392 k-points, spin-polarised): 3.1 min on 4 vCPUs (Intel Xeon)."]}}